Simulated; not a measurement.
{"formula": "CaNiF6", "space_group": "R-3", "property": "band gap under pressure", "method": {"name": "r²SCAN+U (U = 2.4 eV on Ni), from cells of slightly less and more volume with the shape and atoms relaxed, at 0 K", "program": "dft", "known_error": "In our tests of r²SCAN on nine mostly stiff crystals without moments, the gap's dE/d ln V was on average 1.0 eV from the measured one and its dE/dP 7 meV per GPa, though a soft crystal's error per GPa can be many times that."}, "notes": ["The remaining notes are on the crystal's structure and ground state.", "In a compound of low-spin Fe, Co or Ni without moments, the gap in r²SCAN+U can be too wide as well as too narrow."], "caution": "Some of these results are doubtful; see the notes after them.", "structure": {"cell": {"a": 5.032, "c": 13.985}, "sites": [["Ca", "3a", 0, 0, 0], ["Ni", "3b", 0, 0, 0.5], ["F", "18f", 0.0192, 0.2958, 0.4263]], "relaxed_in": "r²SCAN+U (U = 2.4 eV on Ni)", "starting_structure": "a calculated one from the Materials Project"}, "values": {"gap_slope_with_pressure_meV_per_GPa": -8.9, "gap_slope_with_log_volume_eV": 0.24, "least_direct_gap_slope_with_log_volume_eV": 0.26, "hydrostatic_bulk_modulus_GPa": 26.9}, "ground_state": {"method": "r²SCAN+U", "program": "dft", "energy_above_hull_meV_per_atom": 0, "band_gap_eV": 2.71, "magnetic_order": "none"}, "notes_on_the_results": {"notes": ["With 2% less and more volume (steps of 0.02 in ln V), and the shape and atoms relaxed, the pressure changes by +0.58 and −0.49 GPa, which is a bulk modulus of 26.9 GPa. Each 1% of volume changes a by 0.46% and c by 0.08%.", "The r²SCAN+U gap changes by −5 meV when squeezed and by +5 meV when stretched, so dE/d ln V is 0.24 eV and dE/dP is −8.9 meV per GPa.", "The least direct gap changes by −5 meV when squeezed and by +5 meV when stretched, so its dE/d ln V is 0.26 eV and its dE/dP is −9.6 meV per GPa.", "A slope of under 1 eV in the volume is within the method's error, so even its sign is unsure."]}, "run_times": {"this_property": ["r²SCAN+U relaxation in a fixed cell, 7 runs (8 atoms, 432 k-points): from 6 s (1 step) to 10 s (3 steps) on 16 vCPUs (AMD EPYC), summing to 56 s.", "r²SCAN+U single point with band energies, 3 runs (8 atoms, 432 k-points): from 17 s (bands at 41 k-points) to 17 s (bands at 37 k-points) on 4 vCPUs (AMD EPYC), summing to 51 s.", "Together these used 18 vCPU-minutes."]}}